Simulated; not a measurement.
{"molecule": "SiH2(OSiMe3)", "what": "The cross section and rate for the ionisation of dihydrido(trimethylsiloxo)silicon by electrons, with its polarisability, in the gas", "formula": "C3H11OSi2", "ligands": {"OSiMe3": "trimethylsiloxo"}, "about": "Each species is calculated as one molecule in vacuum, in its lowest form found. Molecules are chosen to fill series, and some have never been made.", "series": ["The ions of MH2(OSiMe3), in the gas", "The ions of Si(OSiMe3)X2, in the gas", "The ions of SiH2X, in the gas"], "method": {"structure": "The lowest form found of the neutral, a doublet, from starts that the learned potential OrbMol-v2 proposed. It was relaxed in ωB97X-D3(BJ), in PySCF.", "cross_section": "The binary-encounter-Bethe (BEB) model of Kim and Rudd (Phys. Rev. A 50, 3954), a formula with no fitted constant, on the binding and kinetic energies of Hartree–Fock orbitals from PySCF 2.15.1. Those are in def2-TZVP. The level with the largest share (96%) of the orbital that ωB97X-D3(BJ)'s ion lacks is moved to ωB97M-V's vertical ionisation energy, as is any that lies above that, and the others keep Hartree–Fock's energies, which are often too deep. The rates depend strongly on those levels, so they're rougher than the peak. It's the total over all the ions that a collision gives, but leaves out excitation followed by autoionisation. Orbitals of like energies are listed together. Atoms beyond Ne have that basis uncontracted, and SBKJC core potentials, after Huo and Kim (Chem. Phys. Lett. 319, 576). Ionisation from those cores is left out.", "on_G₀W₀'s_levels": "The same sum, on ωB97X-D3(BJ)'s orbitals in that basis, with their binding energies from PySCF's G₀W₀ (density-fitted, by analytic continuation), and with no level moved. Each estimates a band of the photoelectron spectrum, without spin–orbit coupling, though beyond about 20 eV a real band often breaks up into satellites. Levels that DFT puts deeper than 40 eV only keep DFT's energies, and are marked so. A level's make-up is Löwdin's, in the free atoms' orbitals. Each spin has levels of its own, which only roughly stand for the ion's multiplets.", "dipole_and_polarisability": "ωB97M-V without its VV10 term, in PySCF, with all electrons in x2c-TZVPPall and diffuse functions. The polarisability is the electronic part alone, from the dipole in small static fields."}, "checks_against_measurements": ["On 13 measured peak cross sections of main-group molecules (etchants, CO2 and halides of Si, Ga, Ge and Sn), BEB on Hartree–Fock's levels is off by a mean of 1.54 Å² (20.6%), and it misses the limits that were set beforehand (20% in values, 50% in their differences, and 85% of those with the right sign). Its mean signed error is -9.8%, and its largest is 3.71 Å². Its differences between related molecules are 38% off, and 10 of the 11 that are clearly not zero have the right sign. On those 13, BEB on G₀W₀'s levels is off by 22.7%, and misses the limits too. On 7 more (alcohols, oxides of nitrogen and C2H2), which are too few to judge, the two are off by 12.5% and 20.6%, or 16.1% and 19.5% with a rough value for SiMe4.", "The rates, and the cross sections away from the peak, aren't checked.", "On 240 measured photoelectron bands up to 20 eV, of 50 small closed-shell molecules with no metal (matched in order), G₀W₀ is off by a mean of 0.24 eV (1.6%) and at most 1.0 eV, which passes the limit of 3% that was set beforehand. On 58 measured first bands of closed shells, many with heavy atoms, G₀W₀ is off by a mean of 0.15 eV (1.3%) and at most 0.5 eV, which passes the limit of 3% that was set beforehand. Radicals' aren't checked.", "On 16 measured polarisabilities (of hydrides, halides, three metallocenes and OsO4), ωB97M-V is off by a mean of 0.31 Å³ (3.6%), which passes the limit of 6% that was set beforehand, as do its trends. It had no case like this one, so this counts as unchecked."], "vertical_ionisation_energy_eV": {"ωB97M-V": 7.75, "PBE0-D3(BJ)": 7.89, "r²SCAN-D4": 7.89, "B2GP-PLYP-D3(BJ)": 7.83, "CCSD(T)": 7.86}, "Hartree–Fock_orbitals_[binding_eV,kinetic_eV,electrons]": [[8.8, 19.3, 1, "moved to the ionisation energy"], [11.6, 33.2, 3], [11.7, 30.2, 1], [12.4, 21.6, 1], [12.7, 23.1, 1], [14.0, 41.0, 1], [14.4, 33.7, 2], [14.5, 29.1, 5], [15.1, 27.6, 4], [15.7, 27.1, 3], [15.7, 32.0, 1], [15.8, 26.7, 1], [16.0, 36.9, 1], [16.8, 25.8, 1], [17.4, 25.2, 1], [20.1, 36.1, 1], [20.6, 32.3, 1], [25.2, 33.0, 4], [26.3, 29.3, 2], [36.1, 70.6, 2], [304.8, 435.9, 6], [559.1, 794.3, 2]], "BEB_cross_section_Å²": {"8 eV": 0.0394, "10 eV": 0.373, "12 eV": 0.73, "15 eV": 1.97, "20 eV": 5.77, "30 eV": 11.3, "50 eV": 15.7, "70 eV": 16.6, "100 eV": 16.0, "200 eV": 12.6, "500 eV": 7.3, "1000 eV": 4.4}, "its_peak": {"eV": 72, "Å²": 16.6}, "BEB_rate_coefficient_for_Maxwellian_electrons_m³_per_s": {"kT = 2 eV": {"value": 5e-16, "with_the_methods'_highest_and_lowest_ionisation_energies": [4.7e-16, 5e-16]}, "kT = 3 eV": {"value": 3.4e-15, "with_the_methods'_highest_and_lowest_ionisation_energies": [3.3e-15, 3.4e-15]}, "kT = 5 eV": {"value": 2.1e-14, "with_the_methods'_highest_and_lowest_ionisation_energies": [2.1e-14, 2.1e-14]}, "kT = 10 eV": {"value": 1.1e-13, "with_the_methods'_highest_and_lowest_ionisation_energies": [1.1e-13, 1.1e-13]}}, "on_G₀W₀'s_levels": {"G₀W₀_levels_[binding_eV,kinetic_eV,electrons,make-up]": [[8.2, 20.8, 1, "61% Si 3p"], [10.8, 36.1, 3, "55% C 2p"], [11.0, 31.8, 1, "64% C 2p"], [11.9, 25.4, 2, "44% H 1s, 23% Si 3p"], [12.8, 43.4, 1, "52% O 2p, 23% C 2p"], [13.2, 41.1, 1, "43% O 2p, 28% C 2p"], [13.5, 32.9, 3, "36% C 2p, 29% H 1s"], [13.7, 27.7, 2, "57% C 2p, 38% H 1s"], [13.7, 32.9, 1, "44% C 2p, 29% H 1s"], [14.2, 28.2, 4, "50% C 2p, 32% H 1s"], [14.7, 26.5, 4, "47% C 2p, 27% H 1s"], [14.7, 29.9, 1, "37% C 2p, 24% O 2p"], [14.9, 25.2, 1, "51% C 2p, 26% H 1s"], [15.6, 22.9, 1, "27% H 1s, 25% C 2p"], [16.0, 24.1, 1, "26% H 1s, 25% Si 3s"], [18.5, 32.0, 2, "48% O 2p, 28% Si 3s"], [22.3, 33.8, 4, "52% C 2s, 37% H 1s"], [23.1, 29.6, 2, "48% C 2s, 32% H 1s"], [30.5, 70.7, 2, "74% O 2s"], [278.9, 435.5, 6, "99% C 1s", "DFT's"], [522.8, 793.8, 2, "100% O 1s", "DFT's"]], "BEB_cross_section_Å²": {"10 eV": 0.255, "12 eV": 0.758, "15 eV": 2.5, "20 eV": 6.93, "30 eV": 13.0, "50 eV": 17.7, "70 eV": 18.4, "100 eV": 17.7, "200 eV": 13.8, "500 eV": 7.94, "1000 eV": 4.78}, "its_peak": {"eV": 70, "Å²": 18.4}, "BEB_rate_coefficient_for_Maxwellian_electrons_m³_per_s": {"kT = 2 eV": 5e-16, "kT = 3 eV": 3.8e-15, "kT = 5 eV": 2.5e-14, "kT = 10 eV": 1.3e-13}, "agreement": "Its first level, at 8.18 eV, is 5% above ωB97M-V's vertical ionisation energy. Its peak is 11% above that on Hartree–Fock's levels, and its rate at kT = 3 eV is 12% above theirs."}, "in_ωB97M-V": {"dipole_moment_D": 1.27, "mean_polarisability_Å³": 14.4}, "atoms_in_ωB97X-D3(BJ)_Å": "Si 0.000 0.000 0.000; H 0.882 1.137 0.395; H 0.219 -0.331 -1.444; C -4.225 1.282 -0.192; Si -3.067 -0.168 -0.052; C -3.551 -1.276 1.367; C -3.015 -1.139 -1.645; O -1.552 0.443 0.253; H -3.931 1.946 -1.020; H -5.257 0.941 -0.379; H -4.227 1.875 0.736; H -4.557 -1.697 1.211; H -3.559 -0.720 2.318; H -2.845 -2.116 1.472; H -2.319 -1.991 -1.573; H -4.012 -1.542 -1.887; H -2.691 -0.508 -2.487", "run_times": ["ωB97X-D3(BJ) relaxations of a neutral species, with its vibrations, and its single points in four functionals and with spin–orbit coupling, and its ions at that structure, its Hartree–Fock orbitals and its dipole in small fields, in PySCF (17 atoms): 829 s on 8 vCPUs (Intel Xeon).", "ωB97X-D3(BJ) single points of a neutral and its cation, with the neutral's Hartree–Fock orbitals and G0W0 levels, in PySCF (17 atoms): 169 s on 4 vCPUs (Intel Xeon)."]}